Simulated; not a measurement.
{"formula": "ZrFeRuSn", "space_group": "F-43m", "property": "lattice thermal conductivity", "of": {"temperature_K": 600}, "method": {"name": "the phonons' Boltzmann equation with three-phonon, four-phonon and isotope scattering but none by electrons or spins, and wave-like tunnelling between branches, on forces from r²SCAN", "program": "The DFT code, phono3py 4.13 and FourPhonon 1.3, with our own scripts for the force constants", "known_error": "Our test against measurement left out runs that failed such a check."}, "notes": ["Fe and Ru are ordered here on sites with like surroundings, over which a real sample may mix them at random. The conductivity is the ordered model's. Scattering by disorder is left out, so the disordered alloy's may be several times lower, above all where it mixes unlike masses.", "The supercells' electrons are smeared by 0.2 eV, which weakens any anomaly that comes from the Fermi surface.", "Wavevectors q are in the reciprocal axes of the conventional cell.", "The values leave out spin–orbit coupling.", "The remaining notes are on the crystal's structure and ground state.", "r²SCAN puts the magnetic metals Cr, Fe and Co too low in energy beside many of their compounds, so one that has been made can seem unstable, most of all where that element is among its competing phases.", "r²SCAN can give a metal moments that are too large, or that the real one lacks, and can choose the wrong order."], "caution": "Some of these results are doubtful; see the notes after them.", "structure": {"cell": {"a": 6.415}, "sites": [["Zr", "4a", 0, 0, 0], ["Fe", "4c", 0.25, 0.25, 0.25], ["Ru", "4d", 0.75, 0.75, 0.75], ["Sn", "4b", 0.5, 0.5, 0.5]], "relaxed_in": "r²SCAN", "starting_structure": "a calculated one from the Open Quantum Materials Database"}, "values": {"conductivity_W_per_m_K": null}, "ground_state": {"method": "r²SCAN", "program": "dft", "energy_above_hull_meV_per_atom": 159, "magnetic_order": "antiferromagnetic"}, "notes_on_the_results": {"notes": ["The conductivity isn't settled, since the fitted force constants miss the cubic forces by 35.2%, where the limit is 25%. That is a failure of the fit, which in a magnet or a metal can come of the electrons changing their state as the atoms move.", "The solution itself came to 4.28 W/(m K), as a mean over directions. That and the figures below may be far off, and count as no values. The force constants were fitted to the forces in 62 randomly displaced supercells, without the long-range forces of Born charges, which need a gap.", "The forces are those of the antiferromagnetic state that was calculated, at 0 K. Its spins then have less symmetry than the crystal, so the fit averages the force constants over their domains, and misses the harmonic forces by 7.9%. Heat that the spins carry is left out, and so is their scattering of phonons. That scattering would lower the lattice's part, above all where the spins are disordered. In r²SCAN the crystal has no gap, or one of under 0.1 eV. Heat that electrons carry, which is most of a good metal's, is left out, and so is their scattering of phonons. In our test, InAs, InSb and black phosphorus, whose calculated gaps are under 0.1 eV, came within 13% of their measured conductivities. Cu, TiC and θ-TaN came within 15% of the lattice's part in published calculations that have that scattering, but W was 4 times as high. Al was about 2 to 3.5 times as high as published even without it. TiN, HfN, TaC and NbC, which were checked for their high values, were 4 to 9 times as high as published lattice parts.", "The heat capacity is 2.48 MJ/(m³ K). In displacements as large as classical thermal motion's, the cubic forces are 22% of the harmonic ones. The strongest bonds set that figure, which says little of a loosely held atom. Over all the modes, most of which carry little heat, the phonons' widths are on average 1.6% of their frequencies. Four-phonon collisions make 16% of the scattering of those that carry the heat.", "Half of the heat is carried by phonons below 92 cm⁻¹, and nine tenths below 166, in a spectrum that reaches 230. Half is carried by free paths of over 7.3 nm, in modes that hold 5.4% of the heat capacity. Half is carried by phonons that are faster than 2.3 km/s, and half by those that live longer than 3.2 ps. These medians follow whichever modes still carry the heat, so more scattering can raise them.", "By frequency, 15% of the heat is carried below 40 cm⁻¹, and from there, in steps of 20 cm⁻¹, the shares are 12, 13, 16, 8, 9, 14 and 9%, with 4% above 180. By branch, counted from the lowest at each wavevector, the first 6 carry 22, 19, 24, 7, 8 and 8%, and the other 6 together 11%.", "These are the 8 modes with the largest shares of the heat on this mesh of 3,375 wavevectors, each with its number of equivalent wavevectors, its frequency, speed and lifetime, and their joint share: branch 3 at q = (1/15, 1/15, 1/15), ×8, 32 cm⁻¹, 5.3 km/s, 17 ps, 3.2%; branch 3 at q = (1/5, 1/15, 1/15), ×24, 57 cm⁻¹, 4.9 km/s, 7.3 ps, 2.5%; branch 3 at q = (2/15, 0, 0), ×6, 31 cm⁻¹, 4.5 km/s, 17 ps, 1.6%; branch 3 at q = (2/15, 2/15, 0), ×12, 50 cm⁻¹, 5.0 km/s, 7.7 ps, 1.5%; branch 3 at q = (1/5, 1/5, 1/15), ×24, 77 cm⁻¹, 4.7 km/s, 5.0 ps, 1.4%; branch 3 at q = (1/3, 1/5, 1/15), ×48, 99 cm⁻¹, 4.2 km/s, 3.2 ps, 1.4%; branch 3 at q = (4/15, 2/15, 0), ×24, 75 cm⁻¹, 4.7 km/s, 4.9 ps, 1.3%; branch 1 at q = (2/15, 0, 0), ×6, 22 cm⁻¹, 3.1 km/s, 29 ps, 1.3%. The modes nearest Γ also stand for the longer waves that the mesh misses, so their shares, and those of the lowest frequencies, depend on the mesh. The four-phonon rates are sampled at random, so the lifetime and share of a mode that is scattered mostly that way can be far off.", "It would be 23% higher without four-phonon scattering, 2% higher with one isotope of each element, and 1% lower by relaxation times, which treat every collision as resisting the flow. Tunnelling between modes gives 5% of it, or 0.20 W/(m K), which is left out of the shares of the heat above. Our own correction for the longest sound waves, which phono3py's mesh samples poorly, gives 5% of the conductivity. In grains of 100 nm, whose walls scatter every phonon, it is 3.72 W/(m K), or 87% as much. That includes 0.19 W/(m K) of tunnelling, which was calculated again with the walls' scattering added to the modes' widths. Of the heat in those grains, tunnelling aside, half is carried below 99 cm⁻¹ and nine tenths below 168, and the lowest three branches carry 62%. Tunnelling isn't calculated again for the mean values without four-phonon scattering and with one isotope of each element, but is held at 0.20 W/(m K).", "By the fitted force constants, the lowest optical mode at Γ is 171 cm⁻¹, with 52% of its kinetic energy on Ru and 45% on Fe; and the lowest mode of the waves that double the cell, at L, is 96 cm⁻¹, moving the atoms mostly across the wavevector, with 54% of its kinetic energy on Ru, 30% on Sn and 16% on Zr. A mode can be low because its atoms are heavy, so these shares needn't show which atom is held most loosely.", "Its harmonic spectrum, by frozen waves, isn't settled, since shifts of the atoms by about 0.003 Å changed the energy or the moments by more than harmonic forces allow. So its stability isn't known, and the same may have spoilt the numbers here.", "The remaining notes are on the crystal's structure and ground state.", "In its magnetic order, a distortion strains the crystal by up to 1.2%, which is averaged out in the structure that is given."]}, "run_times": {"this_property": ["Drawing of randomly displaced supercells: 1 s on 4 vCPUs (Intel Xeon).", "r²SCAN single point, 66 runs (spin-polarised): from 39 s (24 atoms, 48 k-points) to 7.1 min (40 atoms, 80 k-points) on 16 vCPUs, summing to 2.4 h.", "phono3py and FourPhonon, phonon Boltzmann transport with three-phonon scattering and randomly sampled four-phonon processes, after a fit of force constants to given forces (4 atoms, 3,375 three-phonon q-points): 83 s on 16 vCPUs (Intel Xeon).", "Together these used 38 vCPU-hours."]}}